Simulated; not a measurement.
{"formula": "BaZnAs2", "space_group": "Cmcm", "property": "Bader charges", "method": {"name": "r²SCAN+rVV10, with Bader's analysis of the density", "program": "our DFT code", "known_error": "In our tests on over 100 crystals, our DFT code's and VASP's mean charges of an element differed by 0.01 e in the median, and by about 0.3 e at most, in perchlorates, where our DFT code's match a calculation with all the electrons."}, "notes": ["A Bader charge is not an oxidation state: in a salt it's usually smaller, and in an alloy it also counts how the atoms share the space.", "Our own script averages the atoms' charges, and gives any maximum of the density on a bond between two like atoms of a non-metal or metalloid to those atoms.", "Electrons between the atoms, as in an electride, count as an atom's unless the density has a maximum there."], "caution": "The crystal's structure or ground state is in some doubt; see the notes after the results.", "structure": {"cell": {"a": 4.824, "b": 16.587, "c": 4.816}, "sites": [["Ba", "4c", 0, 0.1047, 0.25], ["Zn", "4c", 0, 0.3159, 0.25], ["As", "4c", 0, 0.4678, 0.25], ["As", "4c", 0, 0.7488, 0.25]], "relaxed_in": "r²SCAN+rVV10", "starting_structure": "a calculated one from the Open Quantum Materials Database"}, "values": {"mean_charges_e": {"Ba": 1.32, "Zn": 0.42, "As": -0.87}, "mean_basin_volumes_Å3": {"Ba": 26.2, "Zn": 15.0, "As": 27.6}}, "ground_state": {"method": "r²SCAN+rVV10", "program": "our DFT code", "energy_above_hull_meV_per_atom": 89, "magnetic_order": "none"}, "notes_on_the_results": {"notes": ["The remaining notes are on the crystal's structure and ground state.", "Another structure of this formula, one built by analogy with a form of BaZnBi₂, in space group I4/mmm, lies 30 meV per atom below the crystal."]}, "run_times": {"this_property": ["Our DFT code, r²SCAN+rVV10 single point with Bader charges (8 atoms, 480 k-points): 20 s on 16 vCPUs (Intel Xeon)."]}}